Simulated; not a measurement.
{"material": "Ni₃Sb on GaAs(001)", "family": "metallic compounds on III–V and II–VI semiconductors", "design": {"semiconductor": "GaAs", "face": "(001)", "contact": "Ni3Sb"}, "name": "Ni₃Sb on GaAs(001)", "semiconductor": "GaAs", "semiconductor_face": "(001)", "contact": "Ni3Sb", "contact_structure": "relaxed from COD 1537947", "contact_space_group": "Pmmn", "spin": "none, so any magnetic order is left out", "terminating_element": null, "segregated_element": null, "method": "Periodic cells of alternating semiconductor and contact, each with two interfaces and its own orientation of the contact, which takes the strain. The learned potential PET-MAD chose each cell's endings and arrangement. Our DFT code then relaxed all but the semiconductor's middle in r²SCAN (PAW, 480 eV). A barrier joins r²SCAN's Fermi level to the bulk's HSE06 band edges through the electrostatic potential in that middle, with spin–orbit coupling in the valence edge. It and the interface energy are means of the cell's two interfaces. The interface energy is against the bulk semiconductor and the strained contact, whose strain energy is the learned potential's, at the chemical potentials given, which are in the middle of any range that is left free, and against the pure element for any added atoms. That with no reservoir has each cell at the potentials that favour it least, of those that the two crystals allow. A relaxation has settled once its forces are under 0.12 eV/Å and the next step promises under 0.03 eV, or once they are under 0.35 eV/Å and two steps have gained under 0.03 eV.", "check_against_measurements": {"summary": "This method failed its comparison with measurements on such contacts. Against 47 published barriers of cleanly laid contacts on III–V crystals, nearly all pure metals and two on an antimony-covered face, it was 0.30 eV off (root mean square), and 0.19 eV too low on average. The difference between two contacts on one crystal was 0.22 eV off, which is worse than the 0.17 eV of predicting none, though the difference between two semiconductors under one metal did beat that. These compounds, the ordered alloys and interface energies are unchecked. So these values are this method's, and aren't known to be a real contact's.", "properties": {}}, "notes": ["arsenic's chemical potential is against its layers as r²SCAN relaxed them, which lie much further apart than in grey arsenic", "every interface is clean and at 0 K; the search lets the outer 3 to 4 Å of each crystal mix, which for a reactive metal can take up most or all of the contact, as that may be only 11 Å thick", "the search is short and can miss the lowest arrangement, and the barriers have no image lowering or band bending", "the k-mesh is shifted to leave out the zone's centre, so states at a band's very edge aren't sampled; a negative barrier means that the Fermi level lies in the band, and its size is rough", "VASP supplied the band edges' small steps from the k-mesh to the true extrema, and the spin–orbit shift"], "caution": "Some of these results are doubtful; see the notes after them.", "electron_barrier_eV": 0.66, "hole_barrier_eV": 0.56, "hse06_band_gap_eV": 1.23, "interface_energy_J_per_m2": 0.95, "interface_energy_with_no_reservoir_J_per_m2": 1.12, "values_are": "means over the cells", "cells_without_a_result": 0, "barrier_standard_error_eV": 0.1, "barrier_standard_error_is": "from the 0.14 eV by which such a contact's cells usually scatter", "chemical_potentials_against_the_elements_eV": {"Ga": -0.45, "As": -0.45, "Ni": -0.07, "Sb": -0.2}, "cells": [{"contact_face": "(100)", "contact_strains_percent": [5.5, -3.2], "area_angstrom2": 96.5, "formula": "As48Ga48Ni83Sb32", "electron_barrier_eV": 0.72, "hole_barrier_eV": 0.51, "interface_energy_J_per_m2": 0.89, "k_mesh": [4, 4, 1], "largest_force_eV_per_angstrom": 0.032, "relaxation_settled": true, "thickest_mixed_layer_angstrom": 0.0, "contact_atoms": 115, "contact_atoms_over_3.6_angstrom_from_the_semiconductors": 96, "structure_from_the_learned_potential": {"lattice_angstrom": [[4.01, 8.019, 0.0], [-8.019, 8.019, 0.0], [-4.362, 1.53, 39.895]], "species": ["Ni", "Ni", "Ni", "Ni", "Ni", "Ni", "Ni", "Sb", "Ni", "Sb", "Ni", "Ni", "Sb", "Ni", "Sb", "Ni", "Ni", "Ni", "Ni", "Sb", "Sb", "Sb", "Sb", "Ni", "Ni", "Ni", "Ga", "Ga", "Ga", "Ga", "Ga", "Ga", "As", "As", "As", "As", "As", "As", "Ga", "Ga", "Ga", "Ga", "Ga", "Ga", "As", "As", "As", "As", "As", "As", "Ga", "Ga", "Ga", "Ga", "Ga", "Ga", "As", "As", "As", "As", "As", "As", "Ga", "Ga", "Ga", "Ga", "Ga", "Ga", "As", "As", "As", "As", "As", "As", "Ga", "Ga", "Ga", "Ga", "Ga", "Ga", "As", "As", "As", "As", "As", "As", "Ga", "Ga", "Ga", "Ga", "Ga", "Ga", "As", "As", "As", "As", "As", "As", "Ga", "Ga", "Ga", "Ga", "Ga", "Ga", "As", "As", "As", "As", "As", "As", "Ga", "Ga", "Ga", "Ga", "Ga", "Ga", "As", "As", "As", "As", "As", "As", "Ni", "Ni", "Sb", "Sb", "Sb", "Sb", "Ni", "Ni", "Ni", "Ni", "Ni", "Ni", "Ni", "Sb", "Ni", "Ni", "Sb", "Ni", "Sb", "Ni", "Sb", "Ni", "Ni", "Ni", "Ni", "Ni", "Ni", "Ni", "Ni", "Ni", "Ni", "Ni", "Ni", "Ni", "Ni", "Ni", "Ni", "Sb", "Sb", "Sb", "Sb", "Ni", "Ni", "Ni", "Ni", "Sb", "Sb", "Sb", "Sb", "Ni", "Ni", "Ni", "Ni", "Ni", "Ni", "Ni", "Ni", "Ni", "Ni", "Ni", "Ni", "Ni", "Ni", "Ni", "Ni", "Ni", "Ni", "Ni", "Ni", "Sb", "Sb", "Sb", "Sb", "Ni", "Ni", "Ni", "Ni", "Sb", "Sb", "Sb", "Sb", "Ni", "Ni", "Ni", "Ni", "Ni", "Ni", "Ni", "Ni"], "cartesian_positions_angstrom": [[-4.414, 9.953, -14.149], [-4.61, 12.463, -14.136], [3.035, 6.894, -14.128], [0.275, 10.506, -14.117], [-1.891, 8.937, -14.121], [-3.973, 4.989, -14.08], [-1.445, 3.898, -14.077], [-1.099, 1.42, -14.07], [-2.434, 14.004, -14.074], [0.761, 5.402, -14.044], [1.105, 2.895, -14.047], [0.588, 7.916, -14.03], [-2.141, 11.52, -14.001], [-1.677, 6.454, -13.973], [-4.14, 7.5, -13.942], [-6.632, 8.468, -13.949], [-3.008, 9.872, -12.178], [2.414, 5.46, -12.139], [-2.326, 2.38, -12.133], [-2.542, 4.89, -12.03], [-5.351, 10.921, -12.006], [-0.456, 9.01, -11.964], [-3.506, 14.927, -11.966], [-0.065, 6.482, -11.831], [2.112, 7.941, -11.869], [0.246, 1.521, -11.826], [1.513, 6.023, -10.052], [-1.413, 1.938, -10.041], [-2.365, 9.958, -10.003], [-1.342, 6.022, -9.865], [-6.702, 10.016, -9.772], [-2.266, 14.097, -9.766], [2.017, 8.002, -8.592], [-1.993, 11.985, -8.613], [-1.85, 3.963, -8.55], [1.905, 4.045, -8.521], [-2.022, 8.011, -8.532], [-5.99, 8.064, -8.445], [-3.922, 4.007, -7.18], [0.026, 8.078, -7.128], [-4.049, 12.021, -7.151], [3.96, 7.971, -7.074], [-3.966, 7.994, -7.04], [0.01, 4.022, -6.983], [-0.002, 1.973, -5.653], [0.001, 6.069, -5.665], [0.003, 10.057, -5.698], [-4.008, 5.974, -5.687], [-4.005, 10.032, -5.688], [-4.013, 13.992, -5.677], [-6.015, 6.015, -4.253], [-6.015, 10.024, -4.253], [2.005, 6.015, -4.253], [-2.005, 2.005, -4.253], [-2.005, 6.015, -4.253], [-2.005, 10.024, -4.253], [-6.015, 8.019, -2.835], [2.005, 4.01, -2.835], [2.005, 8.019, -2.835], [-2.005, 4.01, -2.835], [-2.005, 8.019, -2.835], [-2.005, 12.029, -2.835], [-4.01, 4.01, -1.418], [-4.01, 8.019, -1.418], [-4.01, 12.029, -1.418], [0.0, 0.0, -1.418], [0.0, 4.01, -1.418], [0.0, 8.019, -1.418], [-4.01, 6.015, 0.0], [-4.01, 10.024, 0.0], [-4.01, 14.034, 0.0], [0.0, 2.005, 0.0], [0.0, 6.015, 0.0], [0.0, 10.024, 0.0], [-2.005, 2.005, 1.418], [-2.005, 6.015, 1.418], [-2.005, 10.024, 1.418], [-6.015, 6.015, 1.418], [-6.015, 10.024, 1.418], [2.005, 6.015, 1.418], [-2.005, 4.01, 2.835], [-2.005, 8.019, 2.835], [-2.005, 12.029, 2.835], [-6.015, 8.019, 2.835], [2.005, 4.01, 2.835], [2.005, 8.019, 2.835], [0.0, 0.0, 4.253], [0.0, 4.01, 4.253], [0.0, 8.019, 4.253], [-4.01, 4.01, 4.253], [-4.01, 8.019, 4.253], [-4.01, 12.029, 4.253], [-0.031, 2.013, 5.67], [-0.003, 6.035, 5.693], [-0.005, 10.007, 5.702], [-3.986, 6.003, 5.664], [-3.989, 10.029, 5.673], [-4.026, 14.029, 5.657], [-2.002, 13.95, 7.02], [-6.024, 10.103, 7.027], [2.011, 6.085, 7.102], [-2.01, 6.056, 7.128], [-2.007, 9.972, 7.138], [1.998, 9.997, 7.14], [-6.021, 8.007, 8.273], [-1.987, 4.022, 8.501], [2.001, 4.086, 8.496], [-2.011, 11.984, 8.538], [-2.037, 8.011, 8.666], [2.027, 8.017, 8.658], [-7.823, 7.946, 9.865], [-4.227, 8.043, 9.867], [-3.964, 3.984, 9.916], [-0.008, 4.161, 9.93], [-4.041, 12.042, 9.952], [-0.0, 7.902, 10.137], [0.611, 2.041, 11.116], [-4.501, 6.007, 11.279], [-4.567, 10.044, 11.335], [0.246, 10.056, 11.372], [-3.562, 14.004, 11.382], [-0.395, 5.922, 11.568], [-1.922, 13.543, 12.99], [-6.193, 10.455, 13.03], [1.566, 5.069, 13.217], [-1.518, 11.03, 13.209], [-0.636, 1.031, 13.3], [-3.17, 7.211, 13.295], [-3.626, 9.653, 13.33], [-4.414, 14.54, 13.379], [1.127, 10.155, 13.429], [-4.241, 5.572, 15.084], [0.701, 3.539, 15.162], [-7.046, 9.102, 15.27], [-2.54, 12.111, 15.282], [-1.792, 4.488, 15.164], [-4.492, 8.1, 15.286], [0.515, 6.023, 15.345], [0.224, 8.518, 15.248], [-0.062, 11.099, 15.332], [-2.688, 14.606, 15.24], [-2.22, 9.512, 15.32], [-4.84, 10.59, 15.291], [-4.987, 13.13, 15.392], [2.678, 7.529, 15.407], [-1.921, 6.994, 15.39], [-1.524, 2.052, 15.424], [-1.303, 8.453, 17.41], [-3.275, 4.461, 17.338], [-4.245, 14.473, 17.422], [-6.322, 10.469, 17.394], [1.212, 7.47, 17.439], [-0.77, 3.476, 17.377], [-1.762, 13.486, 17.376], [-3.806, 9.47, 17.396], [-0.985, 5.983, 17.45], [0.965, 9.995, 17.419], [-3.999, 12.005, 17.413], [-6.013, 8.009, 17.381], [1.498, 4.975, 17.438], [-0.491, 0.97, 17.449], [-1.526, 10.997, 17.415], [-3.529, 6.977, 17.395], [2.737, 7.537, 19.526], [0.718, 3.524, 19.518], [-4.282, 5.53, 19.495], [-2.29, 9.542, 19.512], [0.216, 8.548, 19.524], [-1.79, 4.529, 19.501], [-2.763, 14.56, 19.511], [-4.789, 10.55, 19.508], [0.498, 6.068, 19.533], [-1.509, 2.054, 19.517], [-2.504, 12.08, 19.516], [-4.515, 8.066, 19.511], [-2.0, 7.077, 19.516], [0.013, 11.09, 19.505], [-4.983, 13.091, 19.52], [-6.985, 9.079, 19.525], [-1.304, 8.462, 21.621], [-3.314, 4.453, 21.605], [-4.296, 14.479, 21.618], [-6.307, 10.464, 21.623], [1.231, 7.469, 21.619], [-0.777, 3.459, 21.612], [-1.778, 13.487, 21.617], [-3.781, 9.474, 21.61], [-1.008, 5.996, 21.615], [1.011, 10.007, 21.614], [-4.001, 12.013, 21.618], [-6.014, 8.004, 21.631], [1.506, 4.986, 21.615], [-0.498, 0.981, 21.629], [-1.501, 11.002, 21.619], [-3.52, 6.991, 21.619], [2.723, 7.544, 23.723], [0.745, 3.542, 23.714], [-4.296, 5.518, 23.729], [-2.287, 9.55, 23.728], [0.231, 8.553, 23.718], [-1.785, 4.539, 23.691], [-2.778, 14.572, 23.735], [-4.767, 10.553, 23.71], [0.515, 6.066, 23.716], [-1.502, 2.038, 23.755], [-2.498, 12.081, 23.721], [-4.516, 8.074, 23.732], [-2.023, 7.077, 23.723], [0.039, 11.077, 23.722], [-5.003, 13.106, 23.716], [-7.025, 9.079, 23.764]]}, "structure_relaxed_in_r2scan": {"lattice_angstrom": [[4.01, 8.019, 0.0], [-8.019, 8.019, 0.0], [-4.356, 1.53, 39.865]], "species": ["Ni", "Ni", "Ni", "Ni", "Ni", "Ni", "Ni", "Sb", "Ni", "Sb", "Ni", "Ni", "Sb", "Ni", "Sb", "Ni", "Ni", "Ni", "Ni", "Sb", "Sb", "Sb", "Sb", "Ni", "Ni", "Ni", "Ga", "Ga", "Ga", "Ga", "Ga", "Ga", "As", "As", "As", "As", "As", "As", "Ga", "Ga", "Ga", "Ga", "Ga", "Ga", "As", "As", "As", "As", "As", "As", "Ga", "Ga", "Ga", "Ga", "Ga", "Ga", "As", "As", "As", "As", "As", "As", "Ga", "Ga", "Ga", "Ga", "Ga", "Ga", "As", "As", "As", "As", "As", "As", "Ga", "Ga", "Ga", "Ga", "Ga", "Ga", "As", "As", "As", "As", "As", "As", "Ga", "Ga", "Ga", "Ga", "Ga", "Ga", "As", "As", "As", "As", "As", "As", "Ga", "Ga", "Ga", "Ga", "Ga", "Ga", "As", "As", "As", "As", "As", "As", "Ga", "Ga", "Ga", "Ga", "Ga", "Ga", "As", "As", "As", "As", "As", "As", "Ni", "Ni", "Sb", "Sb", "Sb", "Sb", "Ni", "Ni", "Ni", "Ni", "Ni", "Ni", "Ni", "Sb", "Ni", "Ni", "Sb", "Ni", "Sb", "Ni", "Sb", "Ni", "Ni", "Ni", "Ni", "Ni", "Ni", "Ni", "Ni", "Ni", "Ni", "Ni", "Ni", "Ni", "Ni", "Ni", "Ni", "Sb", "Sb", "Sb", "Sb", "Ni", "Ni", "Ni", "Ni", "Sb", "Sb", "Sb", "Sb", "Ni", "Ni", "Ni", "Ni", "Ni", "Ni", "Ni", "Ni", "Ni", "Ni", "Ni", "Ni", "Ni", "Ni", "Ni", "Ni", "Ni", "Ni", "Ni", "Ni", "Sb", "Sb", "Sb", "Sb", "Ni", "Ni", "Ni", "Ni", "Sb", "Sb", "Sb", "Sb", "Ni", "Ni", "Ni", "Ni", "Ni", "Ni", "Ni", "Ni"], "cartesian_positions_angstrom": [[-4.406, 9.935, -14.14], [-4.614, 12.452, -14.114], [3.035, 6.888, -14.134], [0.254, 10.493, -14.116], [-1.896, 8.935, -14.12], [-3.976, 4.975, -14.082], [-1.492, 3.888, -14.062], [-1.103, 1.418, -14.049], [-2.446, 13.994, -14.048], [0.716, 5.385, -14.024], [1.116, 2.893, -14.031], [0.603, 7.899, -14.026], [-2.15, 11.516, -13.994], [-1.693, 6.451, -13.953], [-4.155, 7.479, -13.99], [-6.617, 8.476, -13.915], [-2.992, 9.886, -12.157], [2.418, 5.47, -12.152], [-2.357, 2.362, -12.113], [-2.551, 4.886, -12.016], [-5.331, 10.929, -12.0], [-0.454, 8.996, -11.975], [-3.515, 14.955, -11.965], [-0.078, 6.483, -11.815], [2.102, 7.929, -11.908], [0.236, 1.509, -11.81], [1.518, 6.044, -10.055], [-1.426, 1.927, -10.032], [-2.378, 9.992, -9.976], [-1.326, 6.032, -9.838], [-6.703, 10.018, -9.76], [-2.238, 14.099, -9.791], [2.014, 8.006, -8.562], [-1.998, 12.001, -8.583], [-1.872, 3.961, -8.545], [1.921, 4.06, -8.519], [-2.021, 8.02, -8.519], [-5.987, 8.064, -8.432], [-3.924, 4.015, -7.169], [0.025, 8.085, -7.118], [-4.052, 12.026, -7.139], [3.966, 7.967, -7.069], [-3.966, 7.998, -7.036], [0.01, 4.021, -6.994], [-0.0, 1.974, -5.652], [-0.002, 6.069, -5.661], [0.001, 10.063, -5.686], [-4.008, 5.981, -5.678], [-4.004, 10.036, -5.681], [-4.01, 13.995, -5.665], [-6.015, 6.015, -4.253], [-6.015, 10.024, -4.253], [2.005, 6.015, -4.253], [-2.005, 2.005, -4.253], [-2.005, 6.015, -4.253], [-2.005, 10.024, -4.253], [-6.015, 8.019, -2.835], [2.005, 4.01, -2.835], [2.005, 8.019, -2.835], [-2.005, 4.01, -2.835], [-2.005, 8.019, -2.835], [-2.005, 12.029, -2.835], [-4.01, 4.01, -1.418], [-4.01, 8.019, -1.418], [-4.01, 12.029, -1.418], [0.0, 0.0, -1.418], [0.0, 4.01, -1.418], [0.0, 8.019, -1.418], [-4.01, 6.015, 0.0], [-4.01, 10.024, 0.0], [-4.01, 14.034, 0.0], [0.0, 2.005, 0.0], [0.0, 6.015, 0.0], [0.0, 10.024, 0.0], [-2.005, 2.005, 1.418], [-2.005, 6.015, 1.418], [-2.005, 10.024, 1.418], [-6.015, 6.015, 1.418], [-6.015, 10.024, 1.418], [2.005, 6.015, 1.418], [-2.005, 4.01, 2.835], [-2.005, 8.019, 2.835], [-2.005, 12.029, 2.835], [-6.015, 8.019, 2.835], [2.005, 4.01, 2.835], [2.005, 8.019, 2.835], [0.0, 0.0, 4.253], [0.0, 4.01, 4.253], [0.0, 8.019, 4.253], [-4.01, 4.01, 4.253], [-4.01, 8.019, 4.253], [-4.01, 12.029, 4.253], [-0.027, 2.011, 5.669], [-0.007, 6.036, 5.687], [-0.001, 10.009, 5.698], [-3.987, 6.003, 5.662], [-3.984, 10.03, 5.673], [-4.025, 14.03, 5.656], [-2.002, 13.946, 7.028], [-6.017, 10.102, 7.034], [2.005, 6.085, 7.102], [-2.009, 6.056, 7.129], [-1.998, 9.977, 7.147], [1.999, 9.991, 7.14], [-6.015, 8.005, 8.274], [-1.982, 4.017, 8.488], [2.004, 4.088, 8.49], [-2.007, 11.992, 8.552], [-2.032, 8.01, 8.654], [2.021, 8.019, 8.648], [-7.827, 7.948, 9.863], [-4.214, 8.037, 9.878], [-3.946, 3.992, 9.927], [-0.009, 4.156, 9.932], [-4.047, 12.05, 9.968], [-0.004, 7.888, 10.136], [0.607, 2.04, 11.103], [-4.441, 6.01, 11.292], [-4.581, 10.045, 11.322], [0.235, 10.047, 11.361], [-3.595, 14.026, 11.387], [-0.405, 5.915, 11.567], [-1.929, 13.557, 12.952], [-6.174, 10.481, 13.031], [1.568, 5.06, 13.21], [-1.52, 11.048, 13.187], [-0.635, 1.025, 13.285], [-3.142, 7.257, 13.294], [-3.613, 9.692, 13.324], [-4.416, 14.54, 13.409], [1.129, 10.124, 13.425], [-4.224, 5.576, 15.058], [0.675, 3.526, 15.147], [-7.048, 9.082, 15.258], [-2.573, 12.1, 15.261], [-1.774, 4.498, 15.215], [-4.486, 8.107, 15.278], [0.536, 6.035, 15.321], [0.219, 8.519, 15.257], [-0.062, 11.111, 15.306], [-2.65, 14.6, 15.233], [-2.218, 9.503, 15.314], [-4.846, 10.599, 15.279], [-4.996, 13.132, 15.41], [2.664, 7.527, 15.407], [-1.925, 6.996, 15.397], [-1.52, 2.051, 15.414], [-1.313, 8.441, 17.42], [-3.279, 4.457, 17.358], [-4.244, 14.467, 17.414], [-6.324, 10.464, 17.378], [1.201, 7.479, 17.438], [-0.757, 3.461, 17.395], [-1.756, 13.466, 17.369], [-3.806, 9.453, 17.38], [-0.971, 5.99, 17.455], [0.978, 10.018, 17.392], [-4.006, 12.0, 17.407], [-6.028, 8.001, 17.389], [1.475, 4.969, 17.43], [-0.502, 0.953, 17.442], [-1.546, 10.984, 17.39], [-3.552, 6.963, 17.384], [2.74, 7.518, 19.52], [0.722, 3.519, 19.516], [-4.294, 5.52, 19.499], [-2.304, 9.536, 19.507], [0.226, 8.563, 19.512], [-1.776, 4.541, 19.494], [-2.752, 14.567, 19.491], [-4.78, 10.554, 19.486], [0.491, 6.072, 19.53], [-1.515, 2.053, 19.507], [-2.502, 12.077, 19.505], [-4.515, 8.066, 19.507], [-2.019, 7.082, 19.512], [0.002, 11.093, 19.486], [-4.995, 13.086, 19.507], [-6.999, 9.087, 19.52], [-1.289, 8.459, 21.61], [-3.305, 4.443, 21.594], [-4.283, 14.465, 21.601], [-6.295, 10.455, 21.611], [1.227, 7.459, 21.598], [-0.775, 3.451, 21.6], [-1.781, 13.478, 21.596], [-3.778, 9.471, 21.594], [-1.022, 6.006, 21.605], [1.003, 10.01, 21.596], [-3.986, 12.013, 21.6], [-6.006, 8.006, 21.602], [1.49, 4.97, 21.601], [-0.519, 0.965, 21.617], [-1.507, 10.991, 21.613], [-3.535, 6.979, 21.622], [2.706, 7.533, 23.686], [0.734, 3.519, 23.692], [-4.293, 5.514, 23.71], [-2.279, 9.548, 23.702], [0.247, 8.556, 23.703], [-1.774, 4.552, 23.68], [-2.761, 14.585, 23.715], [-4.746, 10.563, 23.697], [0.523, 6.058, 23.698], [-1.527, 2.045, 23.728], [-2.497, 12.092, 23.709], [-4.525, 8.085, 23.721], [-2.027, 7.079, 23.717], [0.034, 11.075, 23.72], [-5.013, 13.114, 23.686], [-7.02, 9.08, 23.718]]}}, {"contact_face": "(010)", "contact_strains_percent": [5.6, 0.1], "area_angstrom2": 80.4, "formula": "As45Ga40Ni78Sb24", "electron_barrier_eV": 0.61, "hole_barrier_eV": 0.62, "interface_energy_J_per_m2": 1.01, "k_mesh": [4, 4, 1], "largest_force_eV_per_angstrom": 0.049, "relaxation_settled": true, "thickest_mixed_layer_angstrom": 0.3, "contact_atoms": 102, "contact_atoms_over_3.6_angstrom_from_the_semiconductors": 72, "structure_from_the_learned_potential": {"lattice_angstrom": [[4.01, 8.019, 0.0], [-8.019, 4.01, 0.0], [-4.902, 0.163, 40.881]], "species": ["Ni", "Ni", "Ni", "Ni", "Ni", "Ni", "Ni", "Ni", "Ni", "Sb", "Sb", "Ni", "Sb", "Ni", "Sb", "Ni", "Ni", "Ni", "Ni", "Ni", "Ni", "Ni", "As", "As", "As", "As", "As", "Ga", "Ga", "Ga", "Ga", "Ga", "As", "As", "As", "As", "As", "Ga", "Ga", "Ga", "Ga", "Ga", "As", "As", "As", "As", "As", "Ga", "Ga", "Ga", "Ga", "Ga", "As", "As", "As", "As", "As", "Ga", "Ga", "Ga", "Ga", "Ga", "As", "As", "As", "As", "As", "Ga", "Ga", "Ga", "Ga", "Ga", "As", "As", "As", "As", "As", "Ga", "Ga", "Ga", "Ga", "Ga", "As", "As", "As", "As", "As", "Ga", "Ga", "Ga", "Ga", "Ga", "As", "As", "As", "As", "As", "Ga", "Ga", "Ga", "Ga", "Ga", "As", "As", "Ni", "As", "As", "Ni", "As", "Ni", "Ni", "Ni", "Ni", "Ni", "Ni", "Ni", "Ni", "Sb", "Sb", "Ni", "Ni", "Sb", "Sb", "Ni", "Ni", "Ni", "Ni", "Ni", "Ni", "Ni", "Ni", "Sb", "Sb", "Sb", "Sb", "Ni", "Ni", "Ni", "Ni", "Ni", "Ni", "Ni", "Ni", "Ni", "Ni", "Ni", "Ni", "Sb", "Sb", "Sb", "Sb", "Ni", "Ni", "Ni", "Ni", "Ni", "Ni", "Ni", "Ni", "Ni", "Ni", "Ni", "Ni", "Sb", "Sb", "Sb", "Sb", "Ni", "Ni", "Ni", "Ni", "Ni", "Ni", "Ni", "Ni", "Ni", "Ni", "Ni", "Ni", "Sb", "Sb", "Sb", "Sb", "Ni", "Ni", "Ni", "Ni"], "cartesian_positions_angstrom": [[-0.601, 7.502, -15.183], [2.885, 8.213, -15.181], [-2.634, 3.527, -15.156], [-4.719, 9.166, -15.12], [-1.116, 10.228, -15.11], [-6.702, 5.304, -15.098], [-3.022, 6.135, -15.065], [0.963, 4.069, -15.056], [-3.423, 10.883, -13.878], [-0.733, 2.396, -13.863], [1.545, 6.504, -13.84], [-0.898, 5.264, -13.819], [-2.628, 8.39, -13.798], [0.888, 9.426, -13.757], [-4.495, 4.415, -13.657], [-5.221, 6.89, -13.621], [-0.437, 7.582, -12.666], [-6.996, 4.991, -12.637], [-1.393, 10.326, -12.531], [0.788, 3.842, -12.466], [-2.757, 6.186, -12.447], [-4.928, 9.241, -12.299], [-3.546, 11.011, -11.581], [-0.452, 5.594, -11.524], [0.364, 9.374, -11.491], [-4.593, 7.094, -11.425], [0.144, 2.228, -10.957], [1.971, 5.786, -10.267], [-1.769, 10.08, -10.066], [-2.347, 6.005, -10.021], [-1.975, 1.933, -9.81], [-5.929, 6.088, -9.574], [-2.042, 8.045, -8.648], [2.03, 7.83, -8.633], [-2.117, 4.023, -8.513], [-5.889, 3.945, -8.461], [1.984, 4.148, -8.374], [0.005, 7.97, -7.198], [-4.006, 11.983, -7.156], [-3.974, 8.084, -7.077], [-0.069, 4.042, -7.074], [-3.989, 3.984, -6.964], [-4.002, 1.929, -5.678], [-4.0, 6.047, -5.664], [-3.991, 10.05, -5.652], [-0.013, 1.984, -5.719], [-0.024, 6.035, -5.675], [2.005, 6.015, -4.253], [-2.005, 2.005, -4.253], [-2.005, 6.015, -4.253], [-2.005, 10.024, -4.253], [-6.015, 6.015, -4.253], [2.005, 8.019, -2.835], [-2.005, 4.01, -2.835], [-2.005, 8.019, -2.835], [-6.015, 4.01, -2.835], [2.005, 4.01, -2.835], [-4.01, 8.019, -1.418], [4.01, 8.019, -1.418], [0.0, 4.01, -1.418], [0.0, 8.019, -1.418], [-4.01, 4.01, -1.418], [-4.01, 10.024, 0.0], [0.0, 2.005, 0.0], [0.0, 6.015, 0.0], [-4.01, 2.005, 0.0], [-4.01, 6.015, 0.0], [-2.005, 6.015, 1.418], [-2.005, 10.024, 1.418], [-6.015, 6.015, 1.418], [2.005, 6.015, 1.418], [-2.005, 2.005, 1.418], [-2.005, 8.019, 2.835], [-6.015, 4.01, 2.835], [2.005, 4.01, 2.835], [2.005, 8.019, 2.835], [-2.005, 4.01, 2.835], [0.0, 4.01, 4.253], [0.0, 8.019, 4.253], [-4.01, 4.01, 4.253], [-4.01, 8.019, 4.253], [0.0, 0.0, 4.253], [-0.044, 5.991, 5.657], [-4.002, 2.02, 5.692], [-4.017, 6.016, 5.682], [-3.941, 10.029, 5.67], [-0.033, 2.006, 5.691], [2.02, 5.987, 6.95], [-6.039, 6.056, 7.07], [-2.026, 2.014, 7.149], [-2.033, 5.977, 7.134], [-1.954, 10.07, 7.163], [1.904, 7.914, 8.405], [1.953, 4.065, 8.472], [-1.93, 8.002, 8.527], [-5.924, 4.135, 8.593], [-2.046, 3.99, 8.684], [3.952, 7.878, 9.684], [-3.996, 7.892, 9.797], [-0.004, 4.632, 9.917], [0.02, 7.535, 10.021], [-4.001, 4.179, 10.253], [-3.28, 10.08, 11.244], [-1.117, 0.811, 11.745], [-0.329, 6.025, 11.809], [-0.735, 10.169, 11.888], [-2.822, 6.214, 11.868], [-4.315, 8.137, 12.063], [1.297, 4.159, 12.095], [0.693, 8.406, 12.098], [-3.981, 4.289, 12.673], [2.132, 6.267, 12.844], [-1.836, 8.179, 12.861], [0.062, 2.354, 12.963], [-3.663, 11.547, 13.0], [-1.51, 10.618, 14.048], [-3.654, 6.554, 14.032], [-2.018, 3.349, 14.054], [-5.97, 5.265, 14.045], [2.412, 8.64, 14.106], [0.324, 4.628, 14.112], [0.039, 7.187, 14.2], [-3.913, 9.29, 14.262], [-3.949, 4.28, 15.401], [0.474, 9.582, 15.423], [2.088, 6.283, 15.503], [-5.596, 7.563, 15.453], [-1.91, 8.275, 15.488], [0.076, 2.281, 15.469], [-1.586, 5.557, 15.503], [-3.5, 11.617, 15.491], [0.484, 4.566, 16.723], [-3.541, 6.573, 16.696], [2.511, 8.579, 16.713], [-1.481, 10.572, 16.704], [-3.979, 9.288, 16.79], [0.038, 7.294, 16.768], [-5.978, 5.301, 16.697], [-1.989, 3.273, 16.698], [2.053, 6.296, 18.042], [-1.958, 8.286, 18.031], [0.05, 2.282, 18.014], [-3.96, 4.284, 17.992], [-5.556, 7.579, 18.052], [-1.558, 5.565, 18.06], [-3.527, 11.598, 18.042], [0.476, 9.575, 18.044], [-3.994, 9.32, 19.34], [0.006, 7.295, 19.332], [-5.989, 5.304, 19.31], [-1.993, 3.282, 19.311], [0.497, 4.558, 19.311], [-3.518, 6.554, 19.302], [2.513, 8.572, 19.311], [-1.498, 10.571, 19.298], [-5.534, 7.584, 20.603], [-1.544, 5.544, 20.604], [-3.528, 11.605, 20.591], [0.471, 9.563, 20.6], [2.039, 6.304, 20.629], [-1.979, 8.291, 20.615], [0.05, 2.284, 20.619], [-3.962, 4.278, 20.613], [0.504, 4.554, 21.898], [-3.501, 6.554, 21.896], [2.508, 8.576, 21.905], [-1.499, 10.576, 21.877], [-3.997, 9.343, 21.914], [-0.016, 7.28, 21.906], [-5.981, 5.316, 21.903], [-1.994, 3.263, 21.914], [2.029, 6.323, 23.182], [-1.994, 8.298, 23.156], [0.062, 2.291, 23.198], [-3.946, 4.266, 23.188], [-5.517, 7.607, 23.186], [-1.552, 5.505, 23.207], [-3.527, 11.634, 23.177], [0.447, 9.534, 23.199], [-4.017, 9.4, 24.492], [-0.051, 7.257, 24.479], [-5.945, 5.336, 24.489], [-2.017, 3.167, 24.519], [0.514, 4.567, 24.485], [-3.498, 6.517, 24.494], [2.497, 8.586, 24.525], [-1.492, 10.604, 24.445]]}, "structure_relaxed_in_r2scan": {"lattice_angstrom": [[4.01, 8.019, 0.0], [-8.019, 4.01, 0.0], [-4.907, 0.168, 40.868]], "species": ["Ni", "Ni", "Ni", "Ni", "Ni", "Ni", "Ni", "Ni", "Ni", "Sb", "Sb", "Ni", "Sb", "Ni", "Sb", "Ni", "Ni", "Ni", "Ni", "Ni", "Ni", "Ni", "As", "As", "As", "As", "As", "Ga", "Ga", "Ga", "Ga", "Ga", "As", "As", "As", "As", "As", "Ga", "Ga", "Ga", "Ga", "Ga", "As", "As", "As", "As", "As", "Ga", "Ga", "Ga", "Ga", "Ga", "As", "As", "As", "As", "As", "Ga", "Ga", "Ga", "Ga", "Ga", "As", "As", "As", "As", "As", "Ga", "Ga", "Ga", "Ga", "Ga", "As", "As", "As", "As", "As", "Ga", "Ga", "Ga", "Ga", "Ga", "As", "As", "As", "As", "As", "Ga", "Ga", "Ga", "Ga", "Ga", "As", "As", "As", "As", "As", "Ga", "Ga", "Ga", "Ga", "Ga", "As", "As", "Ni", "As", "As", "Ni", "As", "Ni", "Ni", "Ni", "Ni", "Ni", "Ni", "Ni", "Ni", "Sb", "Sb", "Ni", "Ni", "Sb", "Sb", "Ni", "Ni", "Ni", "Ni", "Ni", "Ni", "Ni", "Ni", "Sb", "Sb", "Sb", "Sb", "Ni", "Ni", "Ni", "Ni", "Ni", "Ni", "Ni", "Ni", "Ni", "Ni", "Ni", "Ni", "Sb", "Sb", "Sb", "Sb", "Ni", "Ni", "Ni", "Ni", "Ni", "Ni", "Ni", "Ni", "Ni", "Ni", "Ni", "Ni", "Sb", "Sb", "Sb", "Sb", "Ni", "Ni", "Ni", "Ni", "Ni", "Ni", "Ni", "Ni", "Ni", "Ni", "Ni", "Ni", "Sb", "Sb", "Sb", "Sb", "Ni", "Ni", "Ni", "Ni"], "cartesian_positions_angstrom": [[-0.579, 7.513, -15.19], [2.891, 8.184, -15.18], [-2.641, 3.553, -15.132], [-4.722, 9.113, -15.081], [-1.066, 10.224, -15.076], [-6.717, 5.305, -15.103], [-3.012, 6.168, -15.044], [0.969, 4.041, -15.052], [-3.425, 10.833, -13.882], [-0.751, 2.394, -13.884], [1.537, 6.5, -13.855], [-0.888, 5.276, -13.817], [-2.598, 8.383, -13.802], [0.924, 9.368, -13.768], [-4.509, 4.431, -13.644], [-5.272, 6.867, -13.585], [-0.424, 7.575, -12.684], [-7.055, 4.944, -12.668], [-1.414, 10.363, -12.52], [0.756, 3.819, -12.475], [-2.74, 6.16, -12.453], [-4.98, 9.224, -12.295], [-3.586, 10.987, -11.566], [-0.405, 5.604, -11.487], [0.353, 9.382, -11.502], [-4.544, 7.099, -11.411], [0.15, 2.197, -10.954], [1.952, 5.831, -10.239], [-1.773, 10.101, -10.069], [-2.326, 6.006, -10.023], [-1.975, 1.945, -9.817], [-5.919, 6.114, -9.581], [-2.04, 8.054, -8.644], [2.029, 7.852, -8.614], [-2.11, 4.029, -8.51], [-5.893, 3.966, -8.457], [1.987, 4.164, -8.358], [0.001, 7.976, -7.191], [-3.999, 11.994, -7.148], [-3.966, 8.086, -7.074], [-0.073, 4.045, -7.072], [-3.987, 3.988, -6.969], [-4.004, 1.937, -5.672], [-4.0, 6.051, -5.661], [-3.99, 10.055, -5.647], [-0.014, 1.99, -5.71], [-0.024, 6.038, -5.668], [2.005, 6.015, -4.253], [-2.005, 2.005, -4.253], [-2.005, 6.015, -4.253], [-2.005, 10.024, -4.253], [-6.015, 6.015, -4.253], [2.005, 8.019, -2.835], [-2.005, 4.01, -2.835], [-2.005, 8.019, -2.835], [-6.015, 4.01, -2.835], [2.005, 4.01, -2.835], [-4.01, 8.019, -1.418], [4.01, 8.019, -1.418], [0.0, 4.01, -1.418], [0.0, 8.019, -1.418], [-4.01, 4.01, -1.418], [-4.01, 10.024, 0.0], [0.0, 2.005, 0.0], [0.0, 6.015, 0.0], [-4.01, 2.005, 0.0], [-4.01, 6.015, 0.0], [-2.005, 6.015, 1.418], [-2.005, 10.024, 1.418], [-6.015, 6.015, 1.418], [2.005, 6.015, 1.418], [-2.005, 2.005, 1.418], [-2.005, 8.019, 2.835], [-6.015, 4.01, 2.835], [2.005, 4.01, 2.835], [2.005, 8.019, 2.835], [-2.005, 4.01, 2.835], [0.0, 4.01, 4.253], [0.0, 8.019, 4.253], [-4.01, 4.01, 4.253], [-4.01, 8.019, 4.253], [0.0, 0.0, 4.253], [-0.038, 5.99, 5.653], [-4.001, 2.024, 5.682], [-4.009, 6.019, 5.679], [-3.936, 10.029, 5.667], [-0.022, 2.006, 5.678], [2.026, 5.97, 6.954], [-6.032, 6.05, 7.069], [-2.018, 2.014, 7.128], [-2.023, 5.982, 7.137], [-1.947, 10.073, 7.165], [1.913, 7.92, 8.369], [1.972, 4.045, 8.473], [-1.905, 8.014, 8.525], [-5.922, 4.137, 8.59], [-2.041, 3.978, 8.662], [3.943, 7.883, 9.68], [-3.966, 7.871, 9.803], [0.004, 4.626, 9.908], [0.064, 7.536, 10.019], [-3.99, 4.203, 10.254], [-3.266, 10.104, 11.24], [-1.131, 0.774, 11.752], [-0.335, 6.008, 11.795], [-0.761, 10.164, 11.876], [-2.851, 6.211, 11.817], [-4.3, 8.171, 12.069], [1.322, 4.157, 12.106], [0.664, 8.384, 12.116], [-3.978, 4.287, 12.685], [2.118, 6.286, 12.854], [-1.84, 8.148, 12.878], [0.076, 2.34, 12.947], [-3.665, 11.54, 13.044], [-1.526, 10.602, 14.049], [-3.676, 6.586, 14.013], [-2.007, 3.325, 14.057], [-5.967, 5.246, 14.036], [2.412, 8.61, 14.129], [0.3, 4.63, 14.09], [0.026, 7.17, 14.217], [-3.929, 9.29, 14.269], [-3.947, 4.298, 15.371], [0.462, 9.593, 15.404], [2.076, 6.277, 15.499], [-5.624, 7.557, 15.448], [-1.922, 8.272, 15.479], [0.077, 2.275, 15.443], [-1.6, 5.542, 15.505], [-3.513, 11.631, 15.506], [0.46, 4.565, 16.724], [-3.558, 6.583, 16.691], [2.484, 8.587, 16.717], [-1.499, 10.579, 16.702], [-4.008, 9.287, 16.788], [0.023, 7.302, 16.766], [-5.987, 5.316, 16.69], [-2.014, 3.271, 16.689], [2.051, 6.287, 18.044], [-1.953, 8.29, 18.026], [0.045, 2.279, 18.012], [-3.963, 4.282, 17.981], [-5.563, 7.583, 18.054], [-1.566, 5.56, 18.067], [-3.54, 11.6, 18.046], [0.462, 9.577, 18.043], [-3.982, 9.312, 19.332], [0.013, 7.286, 19.323], [-5.981, 5.298, 19.298], [-1.986, 3.274, 19.302], [0.511, 4.553, 19.316], [-3.508, 6.546, 19.304], [2.521, 8.564, 19.313], [-1.488, 10.568, 19.299], [-5.54, 7.594, 20.602], [-1.551, 5.542, 20.614], [-3.536, 11.612, 20.588], [0.461, 9.564, 20.6], [2.042, 6.305, 20.625], [-1.971, 8.29, 20.608], [0.056, 2.284, 20.616], [-3.963, 4.273, 20.6], [0.484, 4.559, 21.901], [-3.516, 6.559, 21.894], [2.489, 8.585, 21.906], [-1.524, 10.58, 21.877], [-4.011, 9.352, 21.897], [-0.03, 7.273, 21.896], [-5.988, 5.329, 21.895], [-2.006, 3.267, 21.907], [2.034, 6.328, 23.181], [-1.993, 8.272, 23.151], [0.076, 2.297, 23.202], [-3.944, 4.261, 23.18], [-5.521, 7.616, 23.172], [-1.56, 5.508, 23.219], [-3.535, 11.646, 23.166], [0.426, 9.529, 23.182], [-3.997, 9.403, 24.47], [-0.024, 7.259, 24.478], [-5.94, 5.334, 24.487], [-2.014, 3.143, 24.507], [0.537, 4.595, 24.48], [-3.497, 6.481, 24.489], [2.503, 8.585, 24.522], [-1.508, 10.598, 24.431]]}}], "notes_on_the_results": {"notes": ["in cell 2 the two interfaces together are rich in the semiconductor's anions, as the search could choose among a face's endings and add atoms; a real contact with fewer to draw on could have another barrier", "the search could add or remove atoms at the chemical potentials given, as if from a reservoir, and the interface energy includes what that gained; had the two crystals been their only source, with pure elements left over, the same cells would give 1.12 J/m², or less if those elements reacted in turn", "the calculated gap is 0.2 to 0.4 eV narrower than the measured one"]}, "run_times": ["structure search with the learned potential PET-MAD, 2 runs (187 to 211 atoms): 891 to 926 s each on 16 vCPUs (AMD EPYC).", "r²SCAN relaxation in our DFT code (211 atoms): 392 s on 60 vCPUs (Intel Xeon).", "r²SCAN single point in our DFT code (211 atoms): 2,804 s on 60 vCPUs (Intel Xeon).", "r²SCAN relaxation in our DFT code (187 atoms): 507 s on 16 vCPUs (Intel Xeon).", "r²SCAN single point in our DFT code (187 atoms): 304 s on 60 vCPUs (Intel Xeon)."]}